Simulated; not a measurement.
{"formula": "TiPd", "space_group": "Pmma", "property": "cell", "units": {"volume": "Å³ per atom", "a": "Å", "b": "Å", "c": "Å"}, "notes": ["A calculated cell leaves out zero-point and thermal expansion, unless its method names them.", "The starting structure is a calculated one from the Materials Project, with 4 atoms in the primitive cell.", "Each ground state has the lowest of a few collinear magnetic orders, which needn't be the real crystal's.", "A method without structure_from relaxed the crystal itself. Its time sums all of its runs on this crystal, with any search of magnetic orders. A method with structure_from starts from that ground state, whose runs its time leaves out, and so does one with relaxed_again_from, which then relaxes the crystal by its own method. Runs on elements and free atoms, which many crystals share, are mostly left out too. Machines differ, so like runs' times can differ severalfold. K-points are counted before symmetry."], "calculated": {"learned potentials": [{"method": "MACE-MPA-0 (a learned potential that was trained on PBE), at its own relaxed structure and not DFT's", "program": "UPET 0.3.1; MACE 0.3.16; ASE 3.30", "calculation": "a look by learned potentials", "values": {"volume": 15.59}, "vCPU_hours": 0.45, "longest_run": "The learned potentials MACE-MPA-0, PET-MAD, PET-OMat and PET-OMATPES, relaxation in each (2 atoms): 41 s on 4 vCPUs (AMD EPYC)", "time_is_shared_with": ["PET-OMATPES", "PET-OMat"]}, {"method": "PET-OMat (a learned potential that was trained on PBE), at its own relaxed structure and not DFT's", "program": "UPET 0.3.1; MACE 0.3.16; ASE 3.30", "calculation": "a look by learned potentials", "values": {"volume": 15.7}, "vCPU_hours": 0.45, "longest_run": "The learned potentials MACE-MPA-0, PET-MAD, PET-OMat and PET-OMATPES, relaxation in each (2 atoms): 41 s on 4 vCPUs (AMD EPYC)", "time_is_shared_with": ["PET-OMATPES", "MACE-MPA-0"]}, {"method": "PET-OMATPES (a learned potential that was trained on r²SCAN), at its own relaxed structure and not DFT's", "program": "UPET 0.3.1; MACE 0.3.16; ASE 3.30", "calculation": "a look by learned potentials", "values": {"volume": 15.44}, "vCPU_hours": 0.45, "longest_run": "The learned potentials MACE-MPA-0, PET-MAD, PET-OMat and PET-OMATPES, relaxation in each (2 atoms): 41 s on 4 vCPUs (AMD EPYC)", "time_is_shared_with": ["PET-OMat", "MACE-MPA-0"]}], "the local density approximation": [{"method": "LDA", "program": "our DFT code", "values": {"volume": 14.65, "a": 4.483, "b": 2.724, "c": 4.798}, "magnetic_order": "none", "vCPU_hours": 0.23, "longest_run": "Our DFT code, LDA single point (8 atoms, 294 k-points, spin-polarised, light settings): 13 s on 4 vCPUs (Intel Xeon)"}], "GGAs": [{"method": "AM05", "program": "VASP 6.6.1", "values": {"volume": 15.06, "a": 4.525, "b": 2.754, "c": 4.834}, "magnetic_order": "none"}, {"method": "BLYP", "program": "our DFT code", "values": {"volume": 16.43, "a": 4.662, "b": 2.834, "c": 4.972}, "magnetic_order": "none", "vCPU_hours": 0.38, "longest_run": "Our DFT code, BLYP relaxation (4 atoms, 3,024 k-points, 5 steps): 27 s on 16 vCPUs (AMD EPYC)"}, {"method": "PBE", "program": "VASP 6.6.1", "values": {"volume": 15.74, "a": 4.594, "b": 2.798, "c": 4.898}, "magnetic_order": "none"}, {"method": "PBE", "program": "our DFT code", "values": {"volume": 15.74, "a": 4.591, "b": 2.799, "c": 4.9}, "magnetic_order": "none", "vCPU_hours": 0.35, "longest_run": "Our DFT code, PBE relaxation (4 atoms, 3,366 k-points, 5 steps): 26 s on 16 vCPUs (Intel Xeon)"}, {"method": "PBEsol", "program": "our DFT code", "values": {"volume": 15.09, "a": 4.529, "b": 2.755, "c": 4.838}, "magnetic_order": "none", "vCPU_hours": 0.33, "longest_run": "Our DFT code, PBEsol single point (8 atoms, 264 k-points, spin-polarised, light settings): 25 s on 4 vCPUs (Intel Xeon)"}, {"method": "PBEsol", "program": "VASP 6.6.1", "values": {"volume": 15.09, "a": 4.529, "b": 2.755, "c": 4.837}, "magnetic_order": "none"}, {"method": "revPBE", "program": "our DFT code", "values": {"volume": 16.03, "a": 4.619, "b": 2.818, "c": 4.927}, "magnetic_order": "none", "vCPU_hours": 0.3, "longest_run": "Our DFT code, revPBE single point (8 atoms, 252 k-points, spin-polarised, light settings): 23 s on 4 vCPUs (Intel Xeon)"}, {"method": "RPBE", "program": "our DFT code", "values": {"volume": 16.15, "a": 4.63, "b": 2.825, "c": 4.938}, "magnetic_order": "none", "vCPU_hours": 0.22, "longest_run": "Our DFT code, RPBE single point with band energies (4 atoms, 672 k-points, bands at 525 k-points): 24 s on 4 vCPUs (Intel Xeon)"}], "GGAs with dispersion forces": [{"method": "BEEF-vdW", "program": "VASP 6.6.1", "values": {"volume": 15.94, "a": 4.612, "b": 2.815, "c": 4.91}, "magnetic_order": "none"}, {"method": "optB86b-vdW", "program": "VASP 6.6.1", "values": {"volume": 15.35, "a": 4.557, "b": 2.773, "c": 4.859}, "magnetic_order": "none"}, {"method": "optB88-vdW", "program": "VASP 6.6.1", "values": {"volume": 15.6, "a": 4.587, "b": 2.785, "c": 4.886}, "magnetic_order": "none"}, {"method": "PBE+D3", "program": "our DFT code", "values": {"volume": 15.06, "a": 4.531, "b": 2.755, "c": 4.827}, "magnetic_order": "none", "vCPU_hours": 0.27, "longest_run": "Our DFT code, PBE+D3 single point (4 atoms, 540 k-points, spin-polarised, light settings): 21 s on 4 vCPUs (Intel Xeon)"}, {"method": "rev-vdW-DF2", "program": "VASP 6.6.1", "values": {"volume": 15.39, "a": 4.561, "b": 2.776, "c": 4.865}, "magnetic_order": "none"}, {"method": "revPBE+D3", "program": "our DFT code", "values": {"volume": 14.73, "a": 4.502, "b": 2.733, "c": 4.789}, "magnetic_order": "none", "vCPU_hours": 0.2, "longest_run": "Our DFT code, revPBE+D3 single point (4 atoms, 540 k-points, spin-polarised, light settings): 14 s on 4 vCPUs (Intel Xeon)"}, {"method": "rVV10", "program": "VASP 6.6.1", "values": {"volume": 15.99, "a": 4.62, "b": 2.818, "c": 4.912}, "magnetic_order": "none"}, {"method": "vdW-DF-cx", "program": "VASP 6.6.1", "values": {"volume": 15.15, "a": 4.538, "b": 2.76, "c": 4.84}, "magnetic_order": "none"}, {"method": "vdW-DF2", "program": "VASP 6.6.1", "values": {"volume": 16.86, "a": 4.705, "b": 2.868, "c": 4.997}, "magnetic_order": "none"}, {"method": "vdW-DF3-opt2", "program": "VASP 6.6.1", "values": {"volume": 15.34, "a": 4.555, "b": 2.772, "c": 4.859}, "magnetic_order": "none"}], "meta-GGAs": [{"method": "LAK", "program": "VASP 6.6.1", "values": {"volume": 16.34, "a": 4.567, "b": 2.886, "c": 4.959}, "magnetic_order": "antiferromagnetic"}, {"method": "MS2", "program": "VASP 6.6.1", "values": {"volume": 15.29, "a": 4.569, "b": 2.763, "c": 4.844}, "magnetic_order": "none"}, {"method": "OFR2", "program": "VASP 6.6.1", "values": {"volume": 15.19, "a": 4.547, "b": 2.761, "c": 4.841}, "magnetic_order": "none"}, {"method": "revTPSS", "program": "VASP 6.6.1", "values": {"volume": 15.2, "a": 4.547, "b": 2.763, "c": 4.838}, "magnetic_order": "none"}, {"method": "r²SCAN", "program": "our DFT code", "values": {"volume": 15.53, "a": 4.504, "b": 2.84, "c": 4.856}, "magnetic_order": "antiferromagnetic, undecided", "vCPU_hours": 1.2, "H100_GPU_hours": 0.0033, "longest_run": "Our DFT code, r²SCAN single point (16 atoms, 128 k-points, spin-polarised, light settings): 56 s on 4 vCPUs (Intel Xeon Platinum 8488C)"}, {"method": "r²SCAN", "program": "VASP 6.6.1", "values": {"volume": 15.55, "a": 4.503, "b": 2.84, "c": 4.862}, "magnetic_order": "antiferromagnetic, undecided"}, {"method": "r²SCAN", "program": "ABINIT 10.8.3", "values": {"volume": 15.67}, "magnetic_order": "antiferromagnetic", "notes_on_the_results": {"notes": ["Its relaxed structure has space group Cmmm."]}}, {"method": "r²SCAN+D3", "program": "our DFT code", "values": {"volume": 15.21, "a": 4.488, "b": 2.801, "c": 4.84}, "magnetic_order": "antiferromagnetic, undecided", "vCPU_hours": 3.5, "longest_run": "Our DFT code, r²SCAN+D3 single point (16 atoms, 880 k-points, spin-polarised): 4.1 min on 16 vCPUs (Intel Xeon)"}, {"method": "r²SCAN+D4", "program": "our DFT code", "values": {"volume": 15.43, "a": 4.495, "b": 2.833, "c": 4.846}, "magnetic_order": "antiferromagnetic, undecided", "vCPU_hours": 2.2, "longest_run": "Our DFT code, r²SCAN+D4 single point (8 atoms, 256 k-points, spin-polarised, light settings): 67 s on 4 vCPUs (Intel Xeon)"}, {"method": "r²SCAN+rVV10", "program": "our DFT code", "values": {"volume": 15.36, "a": 4.49, "b": 2.828, "c": 4.838}, "magnetic_order": "antiferromagnetic, undecided", "vCPU_hours": 2.4, "longest_run": "Our DFT code, r²SCAN+rVV10 single point (16 atoms, 880 k-points, spin-polarised): 90 s on 16 vCPUs (AMD EPYC)"}, {"method": "r²SCAN-L", "program": "VASP 6.6.1", "values": {"volume": 15.65, "a": 4.588, "b": 2.792, "c": 4.887}, "magnetic_order": "none"}, {"method": "SCAN", "program": "VASP 6.6.1", "values": {"volume": 15.29, "a": 4.545, "b": 2.78, "c": 4.839}, "magnetic_order": "antiferromagnetic, undecided"}], "hybrid functionals": [{"method": "B3LYP", "program": "our DFT code", "values": {"volume": 16.12, "a": 4.563, "b": 2.871, "c": 4.921}, "magnetic_order": "antiferromagnetic, undecided", "vCPU_hours": 62, "H100_GPU_hours": 0.0033, "longest_run": "Our DFT code, B3LYP single point (8 atoms, 216 k-points, spin-polarised): 81 min on 16 vCPUs (Intel Xeon)"}, {"method": "HSE06", "program": "our DFT code", "values": {"volume": 15.55, "a": 4.522, "b": 2.827, "c": 4.867}, "magnetic_order": "ferromagnetic, undecided", "vCPU_hours": 14, "H100_GPU_hours": 0.0033, "longest_run": "Our DFT code, HSE06 single point (4 atoms, 432 k-points, spin-polarised): 11 min on 16 vCPUs (AMD EPYC)"}, {"method": "HSE06", "program": "VASP 6.6.1", "values": {"volume": 15.53, "a": 4.584, "b": 2.825, "c": 4.799}, "magnetic_order": "antiferromagnetic"}, {"method": "HSE06+D3", "program": "our DFT code", "values": {"volume": 14.66, "a": 4.426, "b": 2.77, "c": 4.781}, "magnetic_order": "antiferromagnetic, undecided", "vCPU_hours": 13, "longest_run": "Our DFT code, HSE06+D3 relaxation (8 atoms, 216 k-points, spin-polarised, 6 steps): 15 min on 16 vCPUs (AMD EPYC)"}, {"method": "HSEsol", "program": "our DFT code", "values": {"volume": 15.07, "a": 4.476, "b": 2.797, "c": 4.817}, "magnetic_order": "ferromagnetic, undecided", "vCPU_hours": 15, "H100_GPU_hours": 0.0033, "longest_run": "Our DFT code, HSEsol relaxation (8 atoms, 216 k-points, spin-polarised, 6 steps): 12 min on 16 vCPUs (AMD EPYC)"}, {"method": "PBE0", "program": "our DFT code", "values": {"volume": 15.59, "a": 4.53, "b": 2.831, "c": 4.861}, "magnetic_order": "ferromagnetic, undecided", "vCPU_hours": 32, "H100_GPU_hours": 0.0033, "longest_run": "Our DFT code, PBE0 relaxation (8 atoms, 216 k-points, spin-polarised, 6 steps): 24 min on 16 vCPUs (AMD EPYC)"}, {"method": "r²SCAN0", "program": "our DFT code", "values": {"volume": 15.49, "a": 4.511, "b": 2.829, "c": 4.854}, "magnetic_order": "ferromagnetic, undecided", "vCPU_hours": 23, "H100_GPU_hours": 0.0033, "longest_run": "Our DFT code, r²SCAN0 relaxation (8 atoms, 216 k-points, spin-polarised, 7 steps): 19 min on 16 vCPUs (AMD EPYC)"}, {"method": "r²SCANh", "program": "our DFT code", "values": {"volume": 15.48, "a": 4.505, "b": 2.829, "c": 4.857}, "magnetic_order": "antiferromagnetic, undecided", "vCPU_hours": 11, "H100_GPU_hours": 0.0033, "longest_run": "Our DFT code, r²SCANh relaxation (8 atoms, 216 k-points, spin-polarised, 5 steps): 11 min on 16 vCPUs (Intel Xeon)"}]}}